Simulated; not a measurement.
{"formula": "Cr2AmF12", "space_group": "P-1", "property": "relaxed structure and formation energy", "method": {"name": "r²SCAN+U+rVV10 (U = 1 eV on Cr)", "program": "dft", "known_error": "On oxides and halides with a U in our tests, it missed measured formation enthalpies by 0.03 eV per atom and volumes by 2% on average; but in 131 F-rich crystals, r²SCAN+rVV10, mostly without a U, made every volume smaller than the measured one, by 6% on average."}, "notes": ["DFT took every step of the relaxation. No distortion of lower symmetry was looked for, except any that an order of spins or orbitals brings, so the crystal may be unstable against one.", "The values with spin–orbit coupling rest on a further run, with no atom moved and the spins started along c. All the others leave it out. With Pa to Cm we haven't tested the coupling's effect on the formation energy against measurement, and it can differ much between functionals and between programs.", "The hull is built from a list of measured and predicted phases of these elements, in the same method. Most of those were relaxed by a learned potential and then loosely by DFT, which in a few left the potential's cell as it was.", "The energies of the metals with a U, and of O₂, F₂ and Cl₂, each have a shift that is fitted to measured formation enthalpies.", "In our tests on fluorides of Cr and Co, the method favoured the metal's higher valence by about 0.2 eV per metal atom, which bears on the energy above the hull.", "The density takes Am's mass number as 243.", "A label such as F1 counts that element's sites, in the structure's order.", "Nearly all the compounds of Am from which the hull is built are copies of like elements' compounds, so a missing competing phase is likelier than usual.", "A partly filled 5f shell has several states in r²SCAN, and a calculation can end in one that is up to 0.1 eV per atom above the lowest, with another gap and another ranking of the magnetic orders. In our tests against measurement, r²SCAN bound trivalent americium too weakly, by about 0.8 eV for each Am atom, and tetravalent by 0.4. So it can make americium divalent where it really isn't.", "The moments on americium are the spins alone, without the orbital moment. In trivalent americium, the usual kind, the orbital moment cancels the spin, so americium may really have no moment.", "Americium has no stable isotope, so this crystal is radioactive.", "r²SCAN+U+rVV10 can choose the wrong magnetic order, or give one to a crystal that really has none."], "caution": "Some of these results are doubtful; see the notes after them.", "values": {"formation_energy_eV_per_atom": -2.866, "energy_above_hull_meV_per_atom": 45, "band_gap_eV": 0.28, "gap_is_direct": false, "least_direct_gap_eV": 0.33, "density_g_per_cm3": 4.92, "volume_Å3_per_atom": 12.94, "magnetic_order": "ferromagnetic", "kind_of_order_is_decided_in_this_method": false, "net_moment_μB_per_formula_unit": 9.0, "formation_energy_with_spin_orbit_eV_per_atom": -2.889, "band_gap_with_spin_orbit_eV": 0.35, "dimensions_of_bonding": 2, "is_polar": false, "nearest_neighbours_Å": {"Cr–F": 1.71, "Am–F": 2.15}, "neighbours": {"Cr": "6 F at 1.71 to 2.00 Å [CrF₆ octahedron, uneven bonds, angles 77 to 103°]", "Am": "8 F at 2.15 to 2.48 Å [distorted AmF₈ cube]", "F1 and F6": "1 Cr at 1.71 to 1.72 Å", "F2, F3 and F5": "1 Cr at 1.84 to 2.00 Å and 1 Am at 2.15 to 2.34 Å", "F4": "1 Cr at 1.81 Å and 1 Am at 2.48 Å"}, "shortest_distances_of_other_pairs_Å": {"Cr–Am": 3.47}, "lowest_mixture_of_other_formulas": [{"formula": "CrF4", "space_group": "C2/c", "share_of_atoms": 0.667, "formation_energy_eV_per_atom": -2.605, "structure_is_from": "the Materials Project"}, {"formula": "AmF4", "space_group": "C2/c", "share_of_atoms": 0.333, "formation_energy_eV_per_atom": -3.522, "structure_is_by_analogy": true}], "energy_above_that_mixture_meV_per_atom": 45}, "structure": {"cell": {"a": 4.975, "b": 5.771, "c": 8.242, "alpha": 98.73, "beta": 86.5, "gamma": 123.84}, "sites": [["Cr", "2i", 0.2049, 0.4718, 0.726], ["Am", "1a", 0, 0, 0], ["F", "2i", 0.0651, 0.7302, 0.4356], ["F", "2i", -0.1334, 0.2341, 0.8791], ["F", "2i", 0.0638, 0.7029, 0.7983], ["F", "2i", 0.3076, 0.2273, 0.7607], ["F", "2i", 0.4945, 0.3104, 0.0782], ["F", "2i", 0.5216, 0.6971, 0.6124]], "relaxed_in": "r²SCAN+U+rVV10 (U = 1 eV on Cr)", "before_relaxation": {"source": "a guess, made by putting other elements into another crystal's structure, with its cell estimated from like compounds, by learned potentials and a fit to DFT's volumes", "space_group": "P-1", "cell": {"a": 5.204, "b": 5.653, "c": 9.03, "alpha": 105.84, "beta": 90.05, "gamma": 116.73}, "sites": [["Cr", "2i", 0.2555, 0.4833, 0.7283], ["Am", "1a", 0, 0, 0], ["F", "2i", 0.0252, 0.7189, 0.4194], ["F", "2i", 0.0296, 0.2779, 0.8591], ["F", "2i", 0.0942, 0.7252, 0.7993], ["F", "2i", 0.4423, 0.294, 0.7119], ["F", "2i", 0.4776, 0.2732, 0.0856], ["F", "2i", 0.4838, 0.6975, 0.6282]]}}, "notes_on_the_results": {"notes": ["The crystal's relaxation moved far from the starting structure.", "Through its 6 F, Cr shares an edge with 1 Am, and corners with 2 Am. Through its 8 F, Am shares edges with 2 Cr, and corners with 4 Cr.", "The strongest bonds, judged by their lengths, form layers, and the shortest contact between those is F–F at 2.62 Å.", "The formation energy is relative to Cr's fitted energy, double hcp Am (antiferromagnetic in r²SCAN+rVV10, unlike the real metal) and F₂'s fitted energy.", "Another structure of this formula, one built by analogy with a form of CaCr₂F₁₂, in space group P-1 too but with its atoms arranged differently, lies 12 meV per atom above the crystal.", "The magnetic order is undecided, since the lowest states are too close to rank with confidence.", "The gap depends on the order: in r²SCAN+U+rVV10 and on the same k-points, another state, with opposed spins and no net moment, has a gap that is 0.08 eV wider.", "Occupations of the d shells' natural orbitals, out of 1 for each spin, with U = 1 eV on Cr: Cr, majority 0.96, 0.94, 0.33, 0.32, 0.29 and minority 0.29, 0.27, 0.21, 0.17, 0.15.", "The electrons with a U may settle in several states, and this is the lowest that a search found in this cell.", "The band gap is indirect, from the zone-boundary point k = (0, 0.5, 0) to the zone-boundary point k = (0.5, −0.5, 0). Both edges of the gap belong to the majority spin. The least direct gap within one spin lies at a point near k = (0.16, 0.32, 0). r²SCAN puts the filled 5f levels of americium too high and the empty ones too low, so the real gap may be much wider than r²SCAN's, as it was by 1.5 to 2 eV in our tests of three dioxides. Here k is in the reciprocal axes of the conventional cell.", "Spin–orbit coupling changes the gap by at most a third, and on average narrows the direct gaps by under a third of the least one, so the bands are taken not to be inverted by it."]}, "run_times": {"relaxation_and_ground_state": ["r²SCAN+U+rVV10 single point, 45 runs (spin-polarised): from 11 s (15 atoms, 75 k-points, light settings) to 2.9 min (30 atoms, 40 k-points, light settings) on 16 vCPUs, summing to 32 min.", "r²SCAN+U+rVV10 single point, 2 runs (15 atoms, 32 k-points, spin-polarised, light settings): 22 to 23 s each on 4 vCPUs (AMD EPYC).", "r²SCAN+U+rVV10 search for the lowest filling of the orbitals, 2 runs (15 atoms, 18 k-points, spin-polarised, light settings): 21 s to 2.7 min each on 4 vCPUs (AMD EPYC).", "r²SCAN+U+rVV10 relaxation, 8 runs (spin-polarised): from 66 s (15 atoms, 224 k-points, 2 steps) to 28 min (30 atoms, 112 k-points, 19 steps) on 16 vCPUs, summing to 94 min.", "r²SCAN+U+rVV10 single point with band energies, 3 runs (15 atoms, spin-polarised): from 45 s (75 k-points, bands at 21 k-points) to 71 s (224 k-points, bands at 61 k-points) on 16 vCPUs, summing to 2.8 min.", "r²SCAN+U+rVV10+SOC single point with band energies, 2 runs (15 atoms, 75 k-points): 3.6 min (bands at 21 k-points) and 8.2 min (with a search for the band edges over many further k-points) on 16 vCPUs (Intel Xeon).", "Together these used 38 vCPU-hours."]}}